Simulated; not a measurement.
{"material": "MoNi₃ on 3C-SiC(001)", "family": "contacts to silicon carbide", "design": {"semiconductor": "3C-SiC", "face": "(001)", "contact": "MoNi3"}, "name": "MoNi₃ on 3C-SiC(001)", "semiconductor": "3C-SiC", "semiconductor_face": "(001)", "contact": "MoNi3", "contact_structure": "relaxed from COD 1522820", "contact_space_group": "Pmmn", "spin": "none, so any magnetic order is left out", "terminating_element": null, "segregated_element": null, "method": "Periodic cells of alternating semiconductor and contact, each with two interfaces and its own orientation of the contact, which takes the strain. The learned potential PET-MAD chose each cell's endings and arrangement. Our DFT code then relaxed all but the semiconductor's middle in r²SCAN (PAW, 480 eV). A barrier joins r²SCAN's Fermi level to the bulk's HSE06 band edges through the electrostatic potential in that middle, with spin–orbit coupling in the valence edge. It and the interface energy are means of the cell's two interfaces. The interface energy is against the bulk semiconductor and the strained contact, whose strain energy is the learned potential's, at the chemical potentials given, which are in the middle of any range that is left free, and against the pure element for any added atoms. That with no reservoir has each cell at the potentials that favour it least, of those that the two crystals allow. A relaxation has settled once its forces are under 0.12 eV/Å and the next step promises under 0.03 eV, or once they are under 0.35 eV/Å and two steps have gained under 0.03 eV.", "check_against_measurements": {"summary": "This method failed its comparison with measurements on such contacts. Against 8 published barriers of cleanly laid or reacted contacts on bare 6H-SiC, it was 0.39 eV off (root mean square), and 0.18 eV too high on average. Seven more, on oxygen-covered 3C-SiC, were 0.71 eV too low. Over all 15, the difference between two contacts was 0.51 eV off, which is worse than the 0.41 eV of predicting none, and had the right sign in only 12 of 23 pairs that differ by 0.2 eV or more. Most compounds, and interface energies, are unchecked. The calculated gaps are 0.11 to 0.14 eV under the measured ones in Hara's thesis (Kyoto University). So these values are this method's, and aren't known to be a real contact's.", "properties": {}}, "notes": ["with one cell, the barrier is that of the arrangement found, and another search could give a different one", "every interface is clean and at 0 K; the search lets the outer 3 to 4 Å of each crystal mix, which for a reactive metal can take up most or all of the contact, as that may be only 11 Å thick", "the search is short and can miss the lowest arrangement, and the barriers have no image lowering or band bending", "the k-mesh is shifted to leave out the zone's centre, so states at a band's very edge aren't sampled; a negative barrier means that the Fermi level lies in the band, and its size is rough", "VASP supplied the band edges' small steps from the k-mesh to the true extrema, and the spin–orbit shift"], "electron_barrier_eV": 0.88, "hole_barrier_eV": 1.34, "hse06_band_gap_eV": 2.22, "interface_energy_J_per_m2": 1.01, "interface_energy_with_no_reservoir_J_per_m2": 1.35, "values_are": "means over the cells", "cells_without_a_result": 0, "barrier_standard_error_eV": 0.27, "barrier_standard_error_is": "from the 0.27 eV by which such a contact's cells usually scatter", "chemical_potentials_against_the_elements_eV": {"Si": -0.36, "C": -0.36, "Mo": -0.11, "Ni": -0.04}, "cells": [{"contact_face": "(010)", "contact_strains_percent": [3.7, -1.6], "area_angstrom2": 37.9, "formula": "C36Mo10Ni34Si40", "electron_barrier_eV": 0.88, "hole_barrier_eV": 1.34, "interface_energy_J_per_m2": 1.01, "k_mesh": [4, 4, 1], "largest_force_eV_per_angstrom": 0.057, "relaxation_settled": true, "thickest_mixed_layer_angstrom": 0.0, "contact_atoms": 44, "contact_atoms_over_3.6_angstrom_from_the_semiconductors": 28, "structure_from_the_learned_potential": {"lattice_angstrom": [[6.157, 0.0, 0.0], [0.0, 6.157, 0.0], [2.981, 0.075, 35.147]], "species": ["Ni", "Ni", "Ni", "Ni", "Mo", "Mo", "Ni", "Ni", "Ni", "Ni", "Ni", "Ni", "Si", "Si", "Si", "Si", "C", "C", "C", "C", "Si", "Si", "Si", "Si", "C", "C", "C", "C", "Si", "Si", "Si", "Si", "C", "C", "C", "C", "Si", "Si", "Si", "Si", "C", "C", "C", "C", "Si", "Si", "Si", "Si", "C", "C", "C", "C", "Si", "Si", "Si", "Si", "C", "C", "C", "C", "Si", "Si", "Si", "Si", "C", "C", "C", "C", "Si", "Si", "Si", "Si", "C", "C", "C", "C", "Si", "Si", "Si", "Si", "C", "C", "C", "C", "Si", "Si", "Si", "Si", "Ni", "Ni", "Ni", "Ni", "Mo", "Mo", "Ni", "Ni", "Ni", "Ni", "Ni", "Ni", "Mo", "Mo", "Ni", "Ni", "Ni", "Ni", "Ni", "Ni", "Ni", "Ni", "Mo", "Mo", "Ni", "Ni", "Ni", "Ni", "Mo", "Mo", "Ni", "Ni"], "cartesian_positions_angstrom": [[2.768, 4.212, -14.432], [5.846, 1.133, -14.432], [3.323, 1.696, -14.425], [0.244, 4.775, -14.425], [1.218, 2.678, -13.142], [4.296, 5.757, -13.142], [4.843, 3.198, -13.136], [1.765, 0.12, -13.136], [3.279, 1.692, -12.034], [0.2, 4.771, -12.034], [2.83, 4.225, -11.989], [5.909, 1.146, -11.989], [1.545, 1.554, -10.477], [4.624, 4.632, -10.477], [4.582, 1.544, -10.286], [1.503, 4.623, -10.286], [4.63, 3.111, -9.268], [1.552, 0.033, -9.267], [1.528, 3.057, -9.251], [4.607, 6.136, -9.251], [-0.001, 0.006, -8.18], [3.078, 3.085, -8.18], [6.156, 3.081, -8.169], [3.078, 6.16, -8.168], [3.084, 1.546, -7.084], [0.005, 4.624, -7.083], [6.152, 1.541, -7.081], [3.072, 4.619, -7.08], [1.54, 1.542, -5.994], [4.618, 4.62, -5.994], [1.538, 4.619, -5.988], [4.617, 1.54, -5.989], [1.54, 0.003, -4.899], [1.538, 3.079, -4.899], [4.617, 0.001, -4.899], [4.618, 3.081, -4.9], [3.079, 3.079, -3.81], [3.079, 0.0, -3.81], [6.157, 3.079, -3.81], [6.157, 0.0, -3.81], [3.079, 4.618, -2.721], [3.079, 1.539, -2.721], [6.157, 4.618, -2.721], [6.157, 1.539, -2.721], [4.618, 1.539, -1.633], [4.618, 4.618, -1.633], [1.539, 1.539, -1.633], [1.539, 4.618, -1.633], [4.618, 3.079, -0.544], [4.618, 0.0, -0.544], [1.539, 3.079, -0.544], [1.539, 0.0, -0.544], [0.0, 0.0, 0.544], [0.0, 3.079, 0.544], [3.079, 0.0, 0.544], [3.079, 3.079, 0.544], [0.0, 1.539, 1.633], [0.0, 4.618, 1.633], [3.079, 1.539, 1.633], [3.079, 4.618, 1.633], [1.539, 4.618, 2.721], [1.539, 1.539, 2.721], [4.618, 4.618, 2.721], [4.618, 1.539, 2.721], [1.539, 0.0, 3.81], [1.539, 3.079, 3.81], [4.618, 0.0, 3.81], [4.618, 3.079, 3.81], [3.08, 3.077, 4.904], [3.079, -0.003, 4.899], [6.157, 3.076, 4.899], [6.158, -0.002, 4.904], [6.155, 4.61, 5.991], [3.076, 1.531, 5.991], [3.08, 4.621, 5.993], [0.003, 1.543, 5.992], [4.617, 1.535, 7.077], [1.538, 4.613, 7.078], [4.621, 4.614, 7.089], [1.542, 1.535, 7.089], [4.592, 3.064, 8.159], [1.514, 6.143, 8.16], [4.646, 0.009, 8.176], [1.567, 3.087, 8.176], [0.002, 3.04, 9.192], [3.081, 6.119, 9.192], [0.011, 0.003, 9.385], [3.09, 3.082, 9.385], [5.75, 4.361, 10.892], [2.671, 1.283, 10.892], [3.219, 4.814, 10.938], [0.141, 1.736, 10.938], [1.125, 5.827, 12.046], [4.204, 2.749, 12.046], [4.727, 0.218, 12.042], [1.649, 3.297, 12.042], [3.225, 4.851, 13.331], [0.146, 1.773, 13.331], [5.739, 4.297, 13.337], [2.661, 1.218, 13.337], [4.779, 0.252, 14.519], [1.701, 3.331, 14.519], [4.216, 2.765, 14.539], [1.137, 5.844, 14.539], [5.742, 4.29, 15.784], [2.663, 1.211, 15.784], [3.23, 4.857, 15.803], [0.152, 1.778, 15.803], [4.758, 0.227, 17.026], [1.679, 3.306, 17.026], [4.185, 2.735, 17.026], [1.107, 5.813, 17.026], [3.23, 4.856, 18.25], [0.152, 1.777, 18.25], [5.742, 4.289, 18.268], [2.664, 1.211, 18.268], [4.782, 0.248, 19.534], [1.704, 3.326, 19.534], [4.217, 2.764, 19.515], [1.138, 5.842, 19.515]]}, "structure_relaxed_in_r2scan": {"lattice_angstrom": [[6.157, 0.0, 0.0], [0.0, 6.157, 0.0], [3.004, 0.09, 35.189]], "species": ["Ni", "Ni", "Ni", "Ni", "Mo", "Mo", "Ni", "Ni", "Ni", "Ni", "Ni", "Ni", "Si", "Si", "Si", "Si", "C", "C", "C", "C", "Si", "Si", "Si", "Si", "C", "C", "C", "C", "Si", "Si", "Si", "Si", "C", "C", "C", "C", "Si", "Si", "Si", "Si", "C", "C", "C", "C", "Si", "Si", "Si", "Si", "C", "C", "C", "C", "Si", "Si", "Si", "Si", "C", "C", "C", "C", "Si", "Si", "Si", "Si", "C", "C", "C", "C", "Si", "Si", "Si", "Si", "C", "C", "C", "C", "Si", "Si", "Si", "Si", "C", "C", "C", "C", "Si", "Si", "Si", "Si", "Ni", "Ni", "Ni", "Ni", "Mo", "Mo", "Ni", "Ni", "Ni", "Ni", "Ni", "Ni", "Mo", "Mo", "Ni", "Ni", "Ni", "Ni", "Ni", "Ni", "Ni", "Ni", "Mo", "Mo", "Ni", "Ni", "Ni", "Ni", "Mo", "Mo", "Ni", "Ni"], "cartesian_positions_angstrom": [[2.76, 4.202, -14.444], [5.839, 1.123, -14.444], [3.3, 1.663, -14.441], [0.222, 4.742, -14.441], [1.219, 2.642, -13.157], [4.297, 5.721, -13.157], [4.828, 3.184, -13.173], [1.75, 0.106, -13.173], [3.296, 1.674, -12.038], [0.217, 4.752, -12.038], [2.818, 4.221, -12.002], [5.897, 1.142, -12.002], [1.55, 1.56, -10.476], [4.629, 4.639, -10.476], [4.584, 1.543, -10.272], [1.506, 4.621, -10.272], [4.63, 3.114, -9.276], [1.551, 0.035, -9.275], [1.532, 3.057, -9.253], [4.61, 6.136, -9.253], [0.0, 0.007, -8.18], [3.079, 3.086, -8.18], [6.157, 3.082, -8.167], [3.079, 6.16, -8.167], [3.085, 1.546, -7.084], [0.007, 4.624, -7.084], [6.153, 1.541, -7.083], [3.074, 4.619, -7.083], [1.54, 1.543, -5.994], [4.619, 4.622, -5.994], [1.54, 4.62, -5.989], [4.618, 1.541, -5.989], [1.54, 0.003, -4.902], [1.539, 3.079, -4.901], [4.618, 0.001, -4.901], [4.619, 3.081, -4.903], [3.079, 3.079, -3.81], [3.079, 0.0, -3.81], [6.157, 3.079, -3.81], [6.157, 0.0, -3.81], [3.079, 4.618, -2.721], [3.079, 1.539, -2.721], [6.157, 4.618, -2.721], [6.157, 1.539, -2.721], [4.618, 1.539, -1.633], [4.618, 4.618, -1.633], [1.539, 1.539, -1.633], [1.539, 4.618, -1.633], [4.618, 3.079, -0.544], [4.618, 0.0, -0.544], [1.539, 3.079, -0.544], [1.539, 0.0, -0.544], [0.0, 0.0, 0.544], [0.0, 3.079, 0.544], [3.079, 0.0, 0.544], [3.079, 3.079, 0.544], [0.0, 1.539, 1.633], [0.0, 4.618, 1.633], [3.079, 1.539, 1.633], [3.079, 4.618, 1.633], [1.539, 4.618, 2.721], [1.539, 1.539, 2.721], [4.618, 4.618, 2.721], [4.618, 1.539, 2.721], [1.539, 0.0, 3.81], [1.539, 3.079, 3.81], [4.618, 0.0, 3.81], [4.618, 3.079, 3.81], [3.08, 3.08, 4.902], [3.079, -0.0, 4.897], [6.157, 3.079, 4.897], [6.158, 0.001, 4.902], [6.157, 4.613, 5.99], [3.079, 1.534, 5.99], [3.084, 4.624, 5.992], [0.005, 1.546, 5.991], [4.62, 1.539, 7.074], [1.541, 4.618, 7.073], [4.623, 4.619, 7.086], [1.545, 1.54, 7.086], [4.595, 3.071, 8.158], [1.516, 6.15, 8.158], [4.652, 0.012, 8.181], [1.573, 3.091, 8.181], [0.002, 3.046, 9.177], [3.081, 6.125, 9.177], [0.02, 0.012, 9.381], [3.098, 3.09, 9.381], [5.757, 4.359, 10.905], [2.678, 1.28, 10.905], [3.212, 4.836, 10.941], [0.133, 1.758, 10.941], [1.102, 5.838, 12.058], [4.18, 2.76, 12.057], [4.722, 0.213, 12.073], [1.643, 3.292, 12.074], [3.203, 4.843, 13.341], [0.124, 1.765, 13.341], [5.74, 4.303, 13.345], [2.662, 1.225, 13.345], [4.761, 0.239, 14.533], [1.682, 3.317, 14.533], [4.222, 2.78, 14.557], [1.143, 5.859, 14.557], [5.747, 4.293, 15.788], [2.668, 1.214, 15.788], [3.2, 4.828, 15.831], [0.121, 1.75, 15.831], [4.714, 0.182, 17.042], [1.635, 3.261, 17.043], [4.179, 2.726, 17.043], [1.101, 5.804, 17.043], [3.205, 4.827, 18.255], [0.126, 1.748, 18.255], [5.749, 4.296, 18.298], [2.67, 1.217, 18.298], [4.775, 0.232, 19.554], [1.696, 3.31, 19.554], [4.239, 2.772, 19.53], [1.16, 5.85, 19.53]]}}], "notes_on_the_results": {"notes": ["the search could add or remove atoms at the chemical potentials given, as if from a reservoir, and the interface energy includes what that gained; had the two crystals been their only source, with pure elements left over, the same cells would give 1.35 J/m², or less if those elements reacted in turn"]}, "run_times": ["structure search with the learned potential PET-MAD, 2 runs (120 to 121 atoms): 715 to 722 s each on 16 vCPUs (AMD EPYC).", "r²SCAN relaxation in our DFT code (120 atoms): 85 s on 16 vCPUs (AMD EPYC).", "r²SCAN single point in our DFT code (120 atoms): 381 s on 16 vCPUs (AMD EPYC)."]}